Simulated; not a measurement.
{"formula": "Li2GeO3", "space_group": "Cmc2_1", "property": "point defect", "of": {"defect": "Cr on Li's site"}, "method": {"name": "r²SCAN supercell at one k-point, searched from several starting structures in PBEsol, corrected for its size, and set against HSE06's band edges", "program": "VASP 6.6.1, with our DFT code for the band edges and the permittivity, and pydefect 0.10.1 for the correction", "known_error": "Twenty-nine levels of Ti to Cu, nearly all in tetrahedral semiconductors, were 0.2 eV from measured ones on average, but both in gaps of over 3.5 eV were 0.8 too high; formation energies were 0.5 eV off for Schottky and Frenkel pairs, nearly all in halides, and a like calculation of neutral oxygen vacancies was 0.8 eV off."}, "notes": ["Charges from +5 to −1 were calculated, in a supercell of 72 atoms whose images lie 9.6 Å apart. There, at one mean-value k-point, away from Γ, VASP relaxed 44 defect structures with PBEsol, and then, with r²SCAN, the best at each charge that the defect held. A relaxation stops, often at its first step in the second functional, once it is predicted to gain under 4 meV more in the first or 8 meV in the second, and that gain is counted. One that runs out of steps may have up to 50 meV left. The size correction (after Kumagai and Oba) uses a static permittivity of 5.8 to 7.5 by axis.", "The remaining notes are on the crystal's structure and ground state.", "The gap in r²SCAN is typically 20 to 30% too narrow, by our tests."], "caution": "Some of these results are doubtful; see the notes after them.", "values": {"host_band_gap_eV": 5.67, "stable_charges": [3, 2, 1, -1], "further_charges_may_be_stable": true, "transition_levels": [{"charges": "+3/+2", "above_valence_band_eV": 0.54, "below_conduction_band_eV": 5.13}, {"charges": "+2/+1", "above_valence_band_eV": 2.77, "below_conduction_band_eV": 2.9}, {"charges": "+1/-1", "above_valence_band_eV": 4.43, "below_conduction_band_eV": 1.24}], "formation_energy_with_fermi_level_at_valence_band_top_eV": {"+3": -4.85, "+2": -4.31, "+1": -1.54, "0": 3.12, "-1": 7.32}, "formation_energy_with_fermi_level_in_mid_gap_eV": 1.29, "growth_for_these_energies": {"favours_the_defect": "most", "chemical_potentials_from_elements_at_0_K_eV": {"Cr": -1.9, "Li": -2.1}, "in_equilibrium_with": ["elemental Ge", "solid LiCrO₂ from the Materials Project", "solid LiCrGeO₄ from Alexandria"]}, "unpaired_electrons": {"+3": 2, "+2": 3, "+1": 4, "-1": 4}, "capture_of_a_carrier": {"charge_before": 2, "captures": "electron", "zero_phonon_line_eV": 2.9, "relaxation_energy_eV": 1.28, "mean_phonon_energy_meV": 66, "huang_rhys_factor": 19.3, "classical_barrier_to_nonradiative_capture_eV": 0.51, "emission_peak_if_radiative_eV": 1.62, "emission_width_at_300_K_eV": 0.74}}, "structure": {"cell": {"a": 9.583, "b": 5.449, "c": 4.852}, "sites": [["Li", "8b", 0.1755, 0.158, 0], ["Ge", "4a", 0, 0.3209, 0.4912], ["O", "4a", 0, 0.3655, 0.8621], ["O", "8b", 0.1532, 0.1813, 0.3974]], "relaxed_in": "r²SCAN", "starting_structure": "a measured one from the Crystallography Open Database"}, "ground_state": {"method": "r²SCAN", "program": "our DFT code", "energy_above_hull_meV_per_atom": 5, "magnetic_order": "none"}, "notes_on_the_results": {"notes": ["Aligned by the mean electrostatic potential, HSE06's valence-band top lies 0.84 eV below r²SCAN's, and its conduction-band bottom 0.35 eV above r²SCAN's, whose gap is 4.48 eV with the supercell's settings. Unless it is said below, a deep level stays put while those edges move, so its depth changes by that edge's shift.", "The level (+1/−1) takes more than one electron at once (negative U), and there the charge 0 lies 0.23 eV higher.", "At a charge of +3, with two unpaired electrons and 92% of the atoms' spin on one Cr, it has 5 O at 1.78 to 2.12 Å, where Li had 4 O at 1.93 to 2.13 Å, and lies 0.3 Å off the site. At a charge of +2, with three unpaired electrons and 96% of the atoms' spin on one Cr, it has 5 O at 1.87 to 2.08 Å, where Li had 4 O at 1.93 to 2.13 Å, and lies 0.4 Å off the site. At a charge of +1, with four unpaired electrons and 97% of the atoms' spin on one Cr, it has 5 O at 1.99 to 2.31 Å, where Li had 4 O at 1.93 to 2.13 Å, and lies 0.3 Å off the site. At a charge of −1, with four unpaired electrons and 97% of the atoms' spin on one Cr, it has 5 O at 2.01 to 2.11 Å, where Li had 4 O at 1.93 to 2.13 Å, and lies 0.4 Å off the site, and one O atom has moved 1.1 Å towards the defect's site.", "At a charge of +2 the defect can capture an electron from the conduction-band bottom, which frees 2.90 eV. The atoms then move, by 3.3 amu^½ Å in mass-weighted distance, and give 1.28 eV to phonons, so the emission peaks at 1.62 eV. Of that relaxation, 0.40 eV is the correction for the cell's size, mostly for the ions' polarisation beyond it. The motion and its forces are only those within the cell. By the forces that set off that motion, the phonons' mean energy is 66 meV, and so the Huang–Rhys factor is 19. That makes the band 0.68 eV wide at half its height in the cold, and 0.74 eV at 300 K. The two states' parabolas cross 0.51 eV up, which is the classical barrier to capture without light. Any error in HSE06's gap passes into these energies. Stiff modes rule the phonons' mean energy, so the Huang–Rhys factor is a lower bound. This isn't the light of a transition within Cr's own d or f shells, which wasn't calculated. In our tests in GaN, this method's emission peaks were 0.15 to 0.9 eV too low.", "At a charge of +3 at least one starting structure didn't settle, or rearranged the whole cell, and is left out. Where Cr has a partly filled d or f shell, its levels are less sure, since r²SCAN misplaces such a shell. At a charge of +4 a state with three unpaired electrons lay lowest in PBEsol, but had some of its charge in a band. So the one that was kept, with one unpaired electron, may be an excited state, and that charge more stable than it seems.", "With the Fermi level at the valence-band top, the formation energy is −1.66 eV at a charge of +5 and −3.63 eV at +4. By these runs those charges are never stable, and in a larger cell the defect may not keep them.", "O₂ is taken as no richer than at 1000 K and 1 bar, and all else is at 0 K. With the Fermi level less than 2.16 eV above the valence-band top its energy is below zero, so it would form until it had pushed the Fermi level back.", "The size correction reaches 3.6 eV, so the energy at a charge of +3 and +2 is less sure. The level (+3/+2) lies inside r²SCAN's own valence band, and would leave the gap if it moved with that edge to HSE06's. By this method, the last hole at a charge of +3 is bound hardly more deeply, if at all, than one that traps itself in the perfect crystal, which gains 0.90 eV with its self-interaction avoided. So it may belong or pass to the host, and that charge may not be stable. Only the nearest neighbours are listed, so longer bonds may be left out. HSE06 often makes so wide a gap too narrow, by a few tenths of an eV or, in the widest, by over 2 eV, so levels may lie further from one edge or both than is given, and one just inside the true gap may be missed. The edges' error also passes into the formation energies of charged states, and of those with a shallow or localised carrier.", "The remaining notes are on the crystal's structure and ground state.", "The crystal lies 5 meV per atom above another structure of this formula, one built by analogy with a form of Li₂SnO₃, in space group C2/c."]}, "run_times": {"this_property": ["Our DFT code, r²SCAN single point (12 atoms, 96 k-points): 5 s on 4 vCPUs (Intel Xeon 6975P-C).", "Our DFT code, HSE06 single point with band energies (12 atoms, 48 k-points, bands at 3 k-points): 31 s on 16 vCPUs (AMD EPYC).", "Our DFT code, r²SCAN single point with band energies (12 atoms, 162 k-points, bands at 4 k-points): 13 s on 4 vCPUs (AMD EPYC).", "Our DFT code, r²SCAN DFPT Γ-point phonons, permittivity and Born charges with their ground state (12 atoms, 96 k-points, further k-points of its own for the field's response): 35 s on 4 vCPUs (AMD EPYC 9R45).", "pydefect, finite-size charge corrections, 46 runs: 2 to 4 s each on 4 vCPUs, summing to 1.8 min.", "Its runs, timed or not, include those on the perfect crystal, and any on an element, but not those behind its hull of competing phases."]}}